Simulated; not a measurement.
{"formula": "Na2U2VS6", "space_group": "C2/m", "property": "relaxed structure and formation energy", "method": {"name": "r²SCAN", "program": "dft", "known_error": "On compounds of Pa to Cm in our tests, with or without rVV10, it missed over 50 measured formation enthalpies by 0.07 to 0.08 eV per atom and 147 volumes by 2.2% on average. Its competing phases and elements may have used any of our builds. Put on one zero, their energies agreed within 0.13 meV per atom in nine of ten, but about one magnetic run in fifty ended in another state."}, "notes": ["A learned potential took the relaxation's first steps, and DFT finished it. No distortion of lower symmetry was looked for, except any that an order of spins or orbitals brings, so the crystal may be unstable against one.", "The values with spin–orbit coupling rest on a further run, with no atom moved and the spins started along c. All the others leave it out. With Pa to Cm we haven't tested the coupling's effect on the formation energy against measurement, and it can differ much between functionals and between programs.", "The hull is built from a list of measured and predicted phases of these elements, in the same method. Most of those were relaxed by a learned potential and then loosely by DFT, which in a few left the potential's cell as it was.", "In our tests the cohesive energies of 22 transition metals missed by 0.4 eV per atom on average, and a compound carries its elements' errors in proportion.", "In our tests the cohesive energies of Th to Cm missed by up to 1 eV per atom.", "A label such as S1 counts that element's sites, in the structure's order.", "The formation energy is relative to bcc Na, α-U, bcc V and orthorhombic S₈.", "Our list of phases has no other structure of this formula, so none was compared.", "A partly filled 5f shell has several states in r²SCAN, and a calculation can end in one that is up to 0.1 eV per atom above the lowest, with another gap and another ranking of the magnetic orders.", "The moments on uranium are the spins alone, without the orbital moment, which opposes the spin and is usually as large or larger. The real moments on uranium, and their order, may be quite different, or they may vanish.", "Uranium has no stable isotope, so this crystal is radioactive.", "r²SCAN can give a metal moments that are too large, or that the real one lacks, and can choose the wrong order."], "caution": "Some of these results are doubtful; see the notes after them.", "structure": {"cell": {"a": 6.724, "b": 11.545, "c": 7.042, "beta": 108.26}, "sites": [["Na", "4g", 0, 0.1666, 0], ["U", "4h", 0, 0.3353, 0.5], ["V", "2c", 0, 0, 0.5], ["S", "4i", 0.2402, 0, 0.2841], ["S", "8j", 0.2311, 0.1616, 0.7186]], "relaxed_in": "r²SCAN", "before_relaxation": {"source": "a calculated one from the Alexandria database", "space_group": "C2/m", "cell": {"a": 6.639, "b": 11.345, "c": 7.162, "beta": 107.66}, "sites": [["Na", "4g", 0, 0.1687, 0], ["U", "4h", 0, 0.3355, 0.5], ["V", "2c", 0, 0, 0.5], ["S", "4i", 0.2352, 0, 0.2833], ["S", "8j", 0.2287, 0.1584, 0.7154]]}}, "values": {"formation_energy_eV_per_atom": -1.642, "energy_above_hull_meV_per_atom": 50, "cohesive_energy_eV_per_atom": 4.87, "band_gap_eV": 0.0, "states_at_fermi_level_per_eV_per_atom": 0.18, "unenhanced_sommerfeld_coefficient_mJ_per_K2_per_mol_of_atoms": 0.42, "density_g_per_cm3": 4.9, "volume_Å3_per_atom": 23.6, "magnetic_order": "ferromagnetic", "kind_of_order_is_decided_in_this_method": false, "net_moment_μB_per_formula_unit": 7.0, "formation_energy_with_spin_orbit_eV_per_atom": -1.645, "band_gap_with_spin_orbit_eV": 0.0, "states_at_fermi_level_with_spin_orbit_per_eV_per_atom": 0.21, "dimensions_of_bonding": 3, "is_polar": false, "nearest_neighbours_Å": {"V–S": 2.54, "U–S": 2.7, "Na–S": 2.88}, "neighbours": {"Na": "6 S (4 at 2.88 and 2 at 2.98 Å) [NaS₆ octahedron, angles 79 to 99°]", "U": "6 S (4 at 2.70 and 2 at 2.72 Å) [US₆ octahedron, angles 83 to 96°]", "V": "6 S (2 at 2.54 and 4 at 2.60 Å) [VS₆ octahedron]", "S1": "1 V at 2.54 Å, 2 U at 2.70 Å and 2 Na at 2.88 Å", "S2": "1 V at 2.60 Å, 2 U at 2.70 and 2.72 Å and 2 Na at 2.88 and 2.98 Å"}, "shortest_distances_of_other_pairs_Å": {"U–U": 3.8, "Na–Na": 3.85, "U–V": 3.86}, "lowest_mixture_of_other_formulas": [{"formula": "Na2US3", "space_group": "C2/m", "share_of_atoms": 0.545, "formation_energy_eV_per_atom": -1.719, "structure_is_from": "the Materials Project"}, {"formula": "UVS3", "space_group": "Pnma", "share_of_atoms": 0.455, "formation_energy_eV_per_atom": -1.658, "structure_is_from": "the Materials Project"}], "energy_above_that_mixture_meV_per_atom": 50}, "notes_on_the_results": {"notes": ["The states at the Fermi level are averaged over about 0.1 eV. Its bands overlap so little that this average may be what gives it most of them, so they and the Sommerfeld coefficient are only rough.", "Through its 6 S, Na shares edges with 3 Na, 4 U and 2 V, and corners with 4 U and 2 V. Through its 6 S, U shares edges with 4 Na, 3 U and 3 V, and corners with 4 Na. Through its 6 S, V shares edges with 4 Na and 6 U, and corners with 4 Na.", "The magnetic order is undecided, since the lowest states are too close to rank with confidence.", "It has no gap, as the valence and conduction bands overlap, by at least 0.07 eV. r²SCAN puts the filled 5f levels of uranium too high and the empty ones too low, which can close a gap, and then makes its magnetic order unreliable.", "With spin–orbit coupling it has no gap, as the valence and conduction bands, of both spins together, overlap by at least 0.04 eV. Without it there is none, as they overlap by at least 0.07 eV. The two overlaps come from different k-points, so a change in them needn't all be the coupling's.", "Its bands, in r²SCAN, touch or overlap only slightly, and that functional can close a real gap."]}, "run_times": {"relaxation_and_ground_state": ["The learned potential PET-OMat, first guess at the structure, which DFT may not use (11 atoms): 9 s on 4 vCPUs (AMD EPYC).", "r²SCAN single point (11 atoms, 36 k-points, spin-polarised): 53 s on 4 vCPUs (Intel Xeon).", "r²SCAN relaxation, 2 runs (spin-polarised): 3.3 min (11 atoms, 160 k-points, 7 steps) and 16 min (44 atoms, 24 k-points, 6 steps) on 16 vCPUs (Intel Xeon).", "r²SCAN single point (11 atoms, 192 k-points, light settings): 25 s on 4 vCPUs (Intel Xeon).", "r²SCAN single point, 20 runs (spin-polarised): from 15 s (11 atoms, 192 k-points, light settings) to 3.7 min (44 atoms, 96 k-points) on 16 vCPUs, summing to 16 min.", "r²SCAN single point with band energies, 4 runs (11 atoms, 384 k-points, spin-polarised): from 27 s (bands at 30 k-points) to 56 s (bands at 241 k-points) on 16 vCPUs (Intel Xeon), summing to 2.5 min.", "r²SCAN single point with density of states (11 atoms, 84 k-points, 672-point k-mesh for the density of states, spin-polarised): 18 s on 16 vCPUs (Intel Xeon).", "r²SCAN+SOC single point with density of states (11 atoms, 84 k-points, 672-point k-mesh for the density of states): 5.4 min on 16 vCPUs (Intel Xeon).", "r²SCAN+SOC single point with band energies (11 atoms, 84 k-points, bands at 18 k-points): 46 s on 16 vCPUs (Intel Xeon).", "Together these used 12 vCPU-hours."]}}